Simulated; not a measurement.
{"material": "amorphous Si₈₉Ba₁₁ oxide", "nominal_atomic_percent": {"Ba": 3.81, "O": 65.4, "Si": 30.8}, "how_its_cells_were_made": "The learned potential PET-MAD-S 1.6 cooled 6 melts of about 101 atoms (starting temperature 4100 to 4500 K) at 89 to 99 K/ps, with its pressure corrected to DFT's, to 45% of their starting temperature, and then to 300 K in a few ps. VASP, in r²SCAN+rVV10 without spin, then relaxed each glass's atoms and volume at 0 K. Springs kept the hot anions from pairing. So fast a quench leaves more disorder than a real glass has, and the composition may really crystallise or unmix.", "cell": "Number 5 of 6. One cell's values scatter about the glass's.", "atoms_in_the_cell": {"Ba": 4, "O": 66, "Si": 31}, "structure": {"method": "A learned potential's quench, last relaxed in r²SCAN+rVV10 by our DFT code.", "cubic_cell_side_angstrom": 11.413, "positions_angstrom": {"Ba": [[2.02, 3.22, 1.72], [6.97, 8.72, 2.39], [6.92, 4.25, 5.66], [5.89, 0.64, 11.25]], "O": [[9.17, 5.14, 7.46], [10.61, 5.48, 0.87], [3.44, 4.81, 9.38], [10.48, 1.64, 4.51], [0.47, 3.57, 7.86], [4.91, 10.89, 1.76], [8.66, 6.83, 2.3], [8.66, 10.14, 7.2], [0.18, 7.5, 4.31], [3.91, 0.34, 9.27], [10.65, 5.22, 3.35], [6.09, 1.15, 8.18], [2.87, 5.62, 0.44], [4.95, 6.46, 4.72], [9.01, 1.61, 2.53], [8.69, 4.2, 2.05], [2.72, 7.76, 4.81], [9.14, 11.07, 4.74], [3.55, 2.6, 8.2], [4.44, 0.22, 4.23], [1.89, 7.3, 2.29], [5.61, 9.94, 8.4], [7.39, 6.93, 7.04], [8.22, 0.8, 9.51], [1.31, 0.31, 4.93], [10.3, 9.54, 9.26], [2.63, 4.69, 6.85], [5.01, 9.14, 4.8], [7.99, 8.33, 9.1], [5.62, 4.48, 3.11], [0.88, 4.82, 10.44], [6.47, 2.31, 4.24], [1.55, 9.6, 3.41], [5.24, 4.52, 7.37], [8.28, 1.26, 6.79], [2.09, 6.97, 9.71], [7.45, 5.69, 9.38], [9.35, 6.4, 5.23], [0.28, 5.34, 5.83], [11.33, 0.18, 2.72], [11.36, 1.17, 7.03], [1.49, 1.41, 9.19], [2.47, 0.49, 2.52], [9.74, 4.64, 9.95], [4.3, 11.16, 6.64], [6.74, 2.58, 1.58], [10.0, 0.16, 11.4], [6.71, 10.89, 5.59], [4.25, 7.98, 6.94], [9.17, 10.55, 2.41], [7.86, 3.19, 8.53], [10.79, 7.1, 10.21], [1.07, 9.16, 10.63], [8.78, 2.46, 0.03], [4.52, 6.78, 2.2], [5.53, 7.43, 9.07], [3.32, 2.25, 10.98], [3.02, 4.9, 3.35], [10.46, 2.0, 9.43], [4.42, 2.09, 2.44], [1.19, 2.89, 5.44], [9.87, 7.81, 7.37], [7.68, 10.21, 0.36], [3.37, 9.08, 9.2], [3.33, 8.19, 0.27], [10.13, 9.05, 0.45]], "Si": [[9.56, 5.56, 2.13], [10.84, 5.55, 10.71], [1.3, 11.18, 3.41], [9.19, 9.03, 8.23], [10.88, 6.1, 4.66], [5.13, 10.71, 5.31], [4.23, 7.8, 5.34], [9.44, 1.33, 10.47], [1.57, 8.03, 3.7], [8.38, 2.71, 1.59], [3.15, 6.97, 1.33], [4.95, 11.41, 8.08], [9.81, 0.45, 3.4], [2.45, 8.41, 10.33], [8.56, 4.62, 8.88], [3.8, 4.18, 7.9], [8.24, 11.2, 6.03], [4.43, 5.58, 3.38], [8.99, 6.61, 6.77], [5.81, 2.84, 2.93], [2.35, 5.5, 10.29], [10.92, 8.7, 10.52], [7.04, 7.08, 8.67], [9.21, 10.37, 0.8], [4.11, 0.47, 2.68], [0.27, 2.03, 8.37], [7.64, 1.6, 8.23], [1.17, 4.14, 6.48], [0.33, 1.5, 5.47], [3.05, 1.75, 9.51], [4.66, 8.6, 8.37]]}}, "density": {"method": "The volume that VASP's r²SCAN+rVV10 gave after the learned potential's quench.", "known_error": "It was 4% from the measured density (root mean square) in 45 oxide glasses and dense films.", "g_per_cm3": 2.77}, "thermal_conductivity": {"method": "Calculated by the harmonic theory of Allen and Feldman, in r²SCAN+rVV10 without spin, by our plane-wave PAW DFT code. That relaxed the cell's atoms again at its volume, to 0.003 eV/Å, and found its force constants by perturbation theory, at 500 eV and Γ. They were interpolated to 4×4×4 wavevectors, with the long-ranged forces of the Born charges. A mode's diffusivity sums its couplings to the others by the heat flux, and we gave that sum's delta function a Gaussian's standard deviation of 1.4 meV, which is four spacings of the lower half of the modes. The modes have Bose–Einstein statistics, and the structure is frozen at every temperature. Anharmonicity, the long free paths of sound waves, any electrons' heat and a film's interfaces are left out.", "known_error": "It usually reads low, and it failed its check on films. For about 55 bulk oxide glasses at room temperature, it gave a median 0.8 of the measured value, and 0.65 to 1.1 for eight in ten. About a quarter of those were measured as diffusivities, which we multiplied by our own heat capacities. For 19 oxide and nitride films the median was 0.8 too, but that range was 0.5 to 1.6, and it predicted the changes between one laboratory's films no better than assuming none. In–Zn and In–Ga–Zn oxides read 0.45 to 0.75, and no oxide of Hf or Zr could be checked. Other temperatures are nearly unchecked, and the cold values can be much lower still, as Si₃N₄'s was at 100 K.", "at_300_k_w_per_m_k": 0.804, "along_x_y_and_z_at_300_k_w_per_m_k": [0.743, 0.848, 0.821], "by_temperature_w_per_m_k": {"100 K": 0.399, "150 K": 0.551, "200 K": 0.661, "250 K": 0.742, "300 K": 0.804, "400 K": 0.89, "500 K": 0.944, "600 K": 0.98}}, "dielectric_response": {"method": "Perturbation theory in r²SCAN+rVV10 by our DFT code, on a shifted 2×2×2 mesh, with the ions' part from the harmonic modes at Γ. One soft mode can dominate that part in a cell.", "known_error": "These weren't themselves checked against measurements. In 356 oxide cells both constants were a median 2% above those of a method in VASP, whose static constant erred by about 25% against measured oxides. That one was 1.6 to 1.8 times too high for five of nine films with much La or Zr, and only 0.4 to 0.6 of the four highest measured constants, those of Nb₂O₅, SrTa₂O₆, LaLuO₃ and a bismuth borate.", "electronic_dielectric_constant": 2.34, "static_dielectric_constant": 5.46, "mean_born_charges_e": {"Ba": 2.56, "O": -1.67, "Si": 3.22}}, "run_times": ["r²SCAN+rVV10 relaxation, perturbation theory with a field and Allen–Feldman sums in our DFT code (101 atoms): 419 s on 16 vCPUs (AMD EPYC)."]}